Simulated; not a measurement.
{"formula": "AgAlTeSe", "space_group": "I2_12_12_1", "property": "Seebeck coefficient against doping and temperature", "of": {"carriers": "holes"}, "method": {"name": "Boltzmann equation at a constant relaxation time, on r²SCAN's bands with spin–orbit coupling and without rVV10", "program": "The DFT code and BoltzTraP2 26.3.1"}, "notes": ["BoltzTraP2 interpolated the bands from 135 k-points that symmetry leaves distinct, and misses further points near the edges by about 3 meV.", "Each mass is that of one parabolic band with as many holes and the same conductivity or Seebeck coefficient.", "The values without an axis are for grains of all orientations side by side.", "While one sign of carrier conducts, the coefficient depends on how the relaxation time changes with energy, and not on its length. The second set of values has scattering in proportion to the density of states, which in doped crystals missed measurements by more, nearly always falling short, and sometimes had the wrong sign.", "Doping only moves the Fermi level in the static crystal's bands, which is crude at 10²¹ per cm³. Phonon drag and polarons are left out, and whether the crystal can be so doped or so heated isn't calculated.", "The remaining notes are on the crystal's structure and ground state.", "r²SCAN+rVV10 puts Cu's and Ag's filled d levels too high, so such a compound's gap is typically 0.6 to 1.1 eV too narrow, and can close.", "With spin–orbit coupling a gap in r²SCAN+rVV10 is usually too narrow, so it needn't be nearer the real one than the gap without."], "caution": "Some of these results are doubtful; see the notes after them.", "structure": {"cell": {"a": 6.078, "b": 6.281, "c": 11.382}, "sites": [["Ag", "4c", 0, 0.25, 0.1107], ["Al", "4c", 0, 0.25, 0.6164], ["Te", "4a", 0.7328, 0, 0.25], ["Se", "4b", 0.25, 0.9593, 0]], "relaxed_in": "r²SCAN+rVV10", "starting_structure": "a calculated one, made by putting other elements into a structure from the Materials Project or the Crystallography Open Database and relaxing it with the learned potential PET-OMat"}, "values": {"net_doping_per_cm3": [1e+18, 1e+19, 1e+20, 1e+21], "seebeck_coefficient_microvolt_per_K": {"300 K": [480, 296, 163, 85], "600 K": [662, 466, 283, 133], "900 K": [740, 542, 347, 169]}, "seebeck_coefficient_with_scattering_by_density_of_states_microvolt_per_K": {"300 K": [346, 162, 49, -1], "600 K": [505, 309, 135, 26], "900 K": [597, 405, 215, 68]}, "seebeck_coefficient_by_axis_microvolt_per_K": {"a": {"300 K": [476, 293, 164, 89], "600 K": [665, 469, 286, 138], "900 K": [745, 548, 353, 176]}, "b": {"300 K": [504, 316, 173, 91], "600 K": [677, 480, 294, 138], "900 K": [746, 548, 352, 169]}, "c": {"300 K": [467, 283, 153, 72], "600 K": [645, 448, 267, 122], "900 K": [725, 528, 334, 159]}}, "conductivity_over_relaxation_time_1e18_per_ohm_m_s": {"300 K": [0.035, 0.34, 2.8, 21], "600 K": [0.023, 0.23, 2.2, 17], "900 K": [0.017, 0.17, 1.6, 13]}, "conductivity_over_relaxation_time_by_axis_1e18_per_ohm_m_s": {"a": {"300 K": [0.04, 0.38, 3.2, 24], "600 K": [0.027, 0.26, 2.5, 20], "900 K": [0.019, 0.19, 1.9, 16]}, "b": {"300 K": [0.028, 0.28, 2.6, 21], "600 K": [0.022, 0.22, 2.1, 17], "900 K": [0.016, 0.16, 1.6, 14]}, "c": {"300 K": [0.038, 0.36, 2.8, 18], "600 K": [0.022, 0.22, 2.0, 14], "900 K": [0.015, 0.15, 1.4, 11]}}, "undoped_seebeck_coefficient_microvolt_per_K": {"900 K": -660}, "undoped_seebeck_coefficient_with_scattering_by_density_of_states_microvolt_per_K": {"900 K": -824}, "undoped_seebeck_coefficient_by_axis_microvolt_per_K": {"a": {"900 K": -619}, "b": {"900 K": -656}, "c": {"900 K": -701}}, "undoped_conductivity_over_relaxation_time_1e18_per_ohm_m_s": {"900 K": 0.00056}, "undoped_conductivity_over_relaxation_time_by_axis_1e18_per_ohm_m_s": {"a": {"900 K": 0.00055}, "b": {"900 K": 0.00054}, "c": {"900 K": 0.00059}}, "undoped_carriers_of_each_sign_per_cm3": {"900 K": 3800000000000000.0}, "fermi_level_below_the_valence_band_top_eV": {"300 K": [-0.07, 0.0, 0.08, 0.2], "600 K": [-0.23, -0.11, 0.01, 0.17], "900 K": [-0.44, -0.26, -0.08, 0.12]}, "conductivity_mass_in_electron_masses": {"300 K": [0.79, 0.83, 1.0, 1.3], "600 K": [1.2, 1.2, 1.3, 1.7], "900 K": [1.7, 1.7, 1.7, 2.1]}, "seebeck_mass_in_electron_masses": {"300 K": [0.9, 0.99, 1.5, 3.0], "600 K": [1.9, 1.9, 2.1, 2.6], "900 K": [2.2, 2.3, 2.3, 2.4]}, "highest_power_factor_over_relaxation_time_1e10_W_per_m_K2_s": {"300 K": 15, "600 K": 30, "900 K": 39}, "doping_at_that_power_factor_per_cm3": {"300 K": 1e+21, "600 K": 8e+20, "900 K": 9e+20}, "seebeck_coefficient_at_that_power_factor_microvolt_per_K": {"300 K": 86, "600 K": 148, "900 K": 175}, "with_a_coefficient_of_at_least_100_microvolt_per_K": {"highest_power_factor_over_relaxation_time_1e10_W_per_m_K2_s": {"300 K": 14}, "doping_at_that_power_factor_per_cm3": {"300 K": 6e+20}, "seebeck_coefficient_at_that_power_factor_microvolt_per_K": {"300 K": 101}}, "gap_of_these_bands_eV": 1.49}, "ground_state": {"method": "r²SCAN+rVV10", "program": "dft", "energy_above_hull_meV_per_atom": 27, "magnetic_order": "none"}, "notes_on_the_results": {"notes": ["The bands have a gap of 1.49 eV, against a gap of 1.63 eV without spin–orbit coupling.", "Within 0.3 eV of their top, the valence bands have maxima at Γ (one valley), at Γ (one valley, 0.10 eV lower), at a point near k = (0, 0.32, 0.99) (2 valleys, with one spin, 0.15 eV lower), at a point near k = (0, 0.32, 0.99) (2 valleys, with one spin, 0.19 eV lower) and further off at other points. Here k is in the reciprocal axes of the conventional cell. Valleys with a barrier of under 15 meV between them count as one. Where the coupling parts the spins, a valley that is named for a point may lie beside it.", "The undoped values hang on the gap, and the coefficient above all on the assumption that electrons and holes have the same relaxation time. At 900 K they hold only for a perfect crystal, since a real one's defects can outnumber so few carriers. At 900 K the coefficient can be tens of μV/K off, since the sums count no state over 18 kT from the Fermi level. At 300 and 600 K the gap is too wide for the sums to give them.", "The highest power factor is sought among the dopings of 10¹⁷ to 10²¹ per cm³ that give the coefficient the carriers' own sign, and leave the Fermi level within 0.5 eV of the gap. At 300 K its coefficient is under 100 μV/K in size, so the carriers' own conduction of heat would leave a poor thermoelectric."], "on_the_method": {"known_error": "In our only tests with gaps over 1 eV in r²SCAN, on three oxides and TiCoSb, whose gaps reach 2.2 eV, it fell short of all 14 measured coefficients, typically by a third."}}, "run_times": {"this_property": ["r²SCAN single point, 2 runs (8 atoms): 12 s (48 k-points) and 19 s (180 k-points) on 4 vCPUs (AMD EPYC).", "r²SCAN single point with band energies, 2 runs (8 atoms, 48 k-points): 9 s (bands at 4 k-points) and 21 s (bands at 76 k-points) on 4 vCPUs (AMD EPYC).", "r²SCAN+SOC single point with band energies, 3 runs (8 atoms, 48 k-points): from 16 s (bands at 39 k-points) to 32 s (bands at 82 k-points) on 16 vCPUs (AMD EPYC), summing to 70 s.", "r²SCAN+SOC single point with band energies (8 atoms, 48 k-points, bands at 4 k-points): 24 s on 4 vCPUs (AMD EPYC).", "BoltzTraP2, band interpolation and Boltzmann transport (8 atoms, 10 bands, 135 irreducible k-points): 10 s on 4 vCPUs (Intel Xeon).", "BoltzTraP2, band interpolation and search for valleys (8 atoms, 10 bands, 135 irreducible k-points): 8 s on 4 vCPUs (Intel Xeon).", "Together these used 26 vCPU-minutes."]}}